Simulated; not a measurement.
{"formula": "Mg8Au3Sn2", "space_group": "Cmmm", "property": "Mössbauer parameters", "of": {"nucleus": "197Au"}, "method": {"name": "r²SCAN", "program": "dft", "known_error": "Those of linear gold(I) were 11 to 38% too small, and those of square-planar gold(III) up to 1.9 mm/s off, most of all where the measured one is near zero."}, "notes": ["Spin–orbit coupling is left out, which can move the gradients at and beside Au and Sn. In our tests it moved some heavy elements' by next to nothing, and Bi's in Bi₂Se₃ by over half.", "The line was fitted to shifts from −1.47 to +2.45 mm/s, so one outside that range may be further off."], "caution": "Some of these results are doubtful; see the notes after them.", "values": {"sites": {"Au1": {"isomer_shift_mm_per_s": null, "quadrupole_splitting_mm_per_s": 1.41, "Vzz_1e21_V_per_m2": 13.3, "asymmetry": 0.03, "Vzz_axis": "along b"}, "Au2": {"isomer_shift_mm_per_s": null, "quadrupole_splitting_mm_per_s": -0.91, "Vzz_1e21_V_per_m2": -8.37, "asymmetry": 0.37, "Vzz_axis": "along b"}}}, "structure": {"cell": {"a": 9.21, "b": 13.65, "c": 4.606}, "sites": [["Mg", "4i", 0, 0.1131, 0], ["Mg", "4i", 0, 0.3758, 0], ["Mg", "8q", 0.2485, 0.3808, 0.5], ["Au", "2c", 0.5, 0, 0.5], ["Au", "4g", 0.2535, 0, 0], ["Sn", "4j", 0, 0.2422, 0.5]], "relaxed_in": "r²SCAN", "starting_structure": "a calculated one from the Alexandria database"}, "ground_state": {"method": "r²SCAN", "program": "dft", "energy_above_hull_meV_per_atom": 61, "magnetic_order": "none"}, "notes_on_the_results": {"notes": ["The parameters are for atoms at rest. Velocities are for the γ ray of 77.3 keV. The splitting has the sign of eQVzz, for the ground level's tabulated quadrupole moment Q of +547 mb (Stone, IAEA, INDC(NDS)-0833, 2021). A site's number counts its element's sites in the structure's order.", "At Au1 the isomer shift comes out as +4.04 mm/s.", "At Au2 the isomer shift comes out as +5.35 mm/s.", "At Au2, a coarser mesh of k-points changes the quadrupole splitting by 0.13 mm/s.", "By Löwdin's projections in the DFT code, Au1's d orbitals hold 9.82 electrons, and dxy + dx²−y² − (dxz + dyz)/2 − dz² is −0.01, with z along the axis of Vzz; Au2's d orbitals hold 9.84 electrons, and dxy + dx²−y² − (dxz + dyz)/2 − dz² is 0.00, with z along the axis of Vzz. These counts move charge from anions to cations, so they compare only between sites with like neighbours, and to about 0.03 electron. A positive imbalance makes Vzz more positive, but uneven p orbitals, which aren't counted, often outweigh it.", "The isomer shift is against a source in Pt, from the density at the nucleus by a straight line that is fitted to the measured shifts of 12 sites. It misses those by nearly a fifth of their range, so the shift isn't given as a value."]}, "run_times": {"this_property": ["r²SCAN single point with electric field gradients (13 atoms, 672 k-points): 1.8 min on 4 vCPUs (Intel Xeon).", "r²SCAN single point with electric field gradients on a coarser k-mesh as a check (13 atoms, 324 k-points): 62 s on 4 vCPUs (Intel Xeon).", "r²SCAN single point (13 atoms, 324 k-points): 15 s on 16 vCPUs (AMD EPYC).", "Together these used 15 vCPU-minutes."]}}